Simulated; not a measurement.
{"formula": "C12H16Cl4N2O6Pt", "space_group": "P-1", "property": "refractive index and optical absorption", "method": {"name": "r²SCAN+rVV10 by independent particles, moved to HSE06's gap, without excitons, local fields, phonons or spin–orbit coupling", "program": "dft", "known_error": "In our tests on three crystals of molecules or rare-gas atoms the refractive index was 6 to 9% too high, partly because their relaxed cells are denser than the measured ones."}, "notes": ["If p, d or f levels of Pt form a band edge, spin–orbit coupling mixes them, which can brighten a weak or forbidden transition, though not one that parity forbids, and can shrink the spread between polarisations.", "If this gap lies between the filled and the empty d levels of Pt, excitations within that shell can absorb light far below it.", "The onsets rest on HSE06's gap, which is too narrow in such crystals, and leave out excitons, which lower a real edge and so take back much of that error, or reverse it. In our two tests, that gap lay 0.3 and 0.4 eV above the measured edge of absorption.", "Coordinates of k are in the reciprocal axes of the conventional cell.", "The remaining notes are on the crystal's structure and ground state.", "With spin–orbit coupling a gap in r²SCAN+rVV10 is usually too narrow, so it needn't be nearer the real one than the gap without."], "caution": "Some of these results are doubtful; see the notes after them.", "structure": {"cell": {"a": 6.902, "b": 8.415, "c": 8.721, "alpha": 86.2, "beta": 71.68, "gamma": 67.22}, "sites": [["N", "2i", 0.4519, 0.1724, 0.7872], ["H", "2i", 0.0428, 0.5508, 0.7943], ["H", "2i", 0.1737, 0.0477, 0.6028], ["H", "2i", 0.3118, 0.7279, 0.7107], ["H", "2i", 0.3538, 0.4075, 0.3749], ["H", "2i", 0.3818, 0.4137, 0.8831], ["H", "2i", 0.3466, 0.6874, 0.5293], ["H", "2i", 0.4098, 0.8809, 0.1753], ["H", "2i", 0.5121, 0.9319, 0.697], ["Pt", "1a", 0, 0, 0], ["C", "2i", 0.0884, 0.308, 0.6887], ["C", "2i", 0.1146, 0.6213, 0.3623], ["C", "2i", 0.1433, 0.414, 0.7691], ["C", "2i", 0.2178, 0.1322, 0.6614], ["C", "2i", 0.328, 0.3418, 0.8188], ["C", "2i", 0.4027, 0.0667, 0.7123], ["O", "2i", 0.1803, 0.7167, 0.4126], ["O", "2i", 0.2095, 0.4526, 0.3466], ["O", "2i", 0.4218, 0.6991, 0.6041], ["Cl", "2i", 0.1192, 0.1214, 0.1641], ["Cl", "2i", 0.2931, 0.7389, 0.9845]], "relaxed_in": "r²SCAN+rVV10", "starting_structure": "a measured one from the Crystallography Open Database"}, "values": {"refractive_index_at_long_wavelengths": 1.8, "electronic_permittivity": 3.25, "refractive_index_at_589_nm": 1.87, "refractive_index_at_589_nm_by_polarisation": {"at 44° from c": 1.67, "at 27° from a": 1.94, "nearly perpendicular to the ac plane": 1.99}, "birefringence_at_long_wavelengths": 0.284, "birefringence_at_589_nm": 0.317, "abbe_number": null, "onset_of_direct_absorption_at_1_per_μm_eV": 2.75, "onset_above_band_gap_eV": 0.14, "onset_of_direct_absorption_at_10_per_μm_eV": 3.02, "direct_absorption_at_589_nm_per_μm": 0, "efficiency_of_an_ideal_solar_cell_0.5_μm_thick_by_direct_absorption_percent": 7.1}, "ground_state": {"method": "r²SCAN+rVV10", "program": "dft", "energy_above_hull_meV_per_atom": 157, "magnetic_order": "none"}, "notes_on_the_results": {"notes": ["Every transition is moved up by 1.01 eV, which makes the least direct gap 2.63 eV, as in HSE06. The band gap in HSE06 is 2.61 eV, and without phonons nothing is absorbed between the two.", "The transition across r²SCAN+rVV10's least direct gap, at the zone-boundary point k = (0, 0.5, −0.5), is forbidden or nearly so: its Kane energy 2|p|²/m is under 0.01 eV. No transition at that point up to 3.0 eV higher has a mean Kane energy of 1 eV.", "Some polarisation reaches 1 per μm at 2.70 eV, and each has done so by 2.88 eV. But they don't all reach it at once until 3.08 eV.", "Up to 10 eV, the mean ε₂, smoothed by 0.1 eV, has peaks of 1.4 at 3.1 eV, 2.9 at 5.6 eV, 4.6 at 6.7 eV and 2.2 at 8.8 eV.", "The mean index rises by 0.0878 from 656 to 486 nm, for an Abbe number of 9.9, which doesn't count, since the crystal absorbs at or near those wavelengths.", "Sunlight (AM1.5G) offers 4.9 mA/cm² above the band gap of 2.61 eV, of which a film 500 nm thick on a mirror, with no reflection at its front, absorbs 3.3. With only the radiative loss of a perfect absorber with that gap, a film's efficiency would be 7.1%.", "Spin–orbit coupling, which is left out, narrows the least direct gap by 0.28 eV, and may move the onsets by as much.", "The remaining notes are on the crystal's structure and ground state.", "In our tests on crystals of molecules, so narrow a gap in r²SCAN+rVV10 was typically 25 to 40% narrower than HSE06's."]}, "run_times": {"this_property": ["HSE06 single point with band energies (41 atoms, 24 k-points, bands at 5 k-points): 58 s on 32 vCPUs (Intel Xeon).", "r²SCAN+rVV10 single point with independent-particle optics (41 atoms, 48 k-points, 187 bands, k·p interpolation between the k-points): 66 s on 16 vCPUs (Intel Xeon).", "r²SCAN+rVV10 single point with independent-particle optics (41 atoms, 48 k-points, 1 k-point for the optics, 60 empty bands): 38 s on 16 vCPUs (Intel Xeon).", "Together these used 59 vCPU-minutes."]}}